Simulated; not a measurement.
{"material": "A free film of rhombohedral (R3) HfO2 with (111) faces, 5 layers of cations thick, at -1.5% biaxial strain, bare", "series": ["A free film of rhombohedral (R3) HfO2 with (111) faces, 5 layers of cations thick, bare. What changes is the strain.", "A free film of HfO2 with faces that come from the fluorite cube's {111}, 5 layers of cations thick, at -1.5% biaxial strain, bare. What changes is the phase and its face."], "method": "Plane-wave PAW DFT in VASP 6.6.1, with static nuclei and a 600 eV cutoff, on a neutral periodic film of Hf20O40 with 14 Å of vacuum and a dipole correction. It was cut from the crystal's r²SCAN+rVV10 structure (indexed on a cell of 5.103, 5.103 and 5.103 Å at 88.7°, 88.7° and 88.7°), with a face of 7.025 × 7.025 Å at 60.0°. Energies are on a 1×2 k-mesh that is shifted off Γ. Levels are on a 2×2 one with Γ, which can miss a band's edge, and so are HSE06's energies, as differences from r²SCAN+rVV10's. One-shot HSE06 is HSE06's energy and levels on r²SCAN+rVV10's orbitals, without self-consistency. There is no vibrational energy, substrate or electrode. The learned potential PET-MAD, with an electrostatic term of ours, relaxed 498 arrangements of a face on 1 cut between the layers of cations, with the inside held, and then 25 whole films. It also relaxed 1 start made from the forms that like films take at another thickness or strain, in a smaller cell or in a like compound. With steps from PET-MAD, r²SCAN+rVV10 relaxed 5 structures, and this is the lowest. The others ended +0.00, +0.01, +0.01 and +0.01 eV from it. One that only DFT keeps may have little or no barrier against leaving its phase. No larger cell was searched, and no other phase unless this film or a like one fell into it. Every atom was free, with no symmetry. The other functionals' values are single points on that structure and on its crystal's. By our own marks, a film keeps its phase if at most a twentieth of its middle layers' bonds break, as few are new, and as vectors they lie within 0.25 Å of the crystal's on average. A bond that moves by over 1.2 Å counts as broken.", "known_errors": ["r²SCAN+rVV10's bare surface energies, as means over Wulff shapes, against 17 measured on oxides, nearly all by calorimetry on powders: 28% off on average (our mark is 25%), and 7 are too large in size; the changes between them are 79% off (mark 50%), and 37 of 49 go the right way. This missed our marks. The measurements disagree too: monoclinic ZrO2 has 3.45 J/m² by its heat of solution (Radha et al., 2009), and 1.93 by that of adsorbing water (Drazin and Castro, 2015).", "r²SCAN+rVV10's shifts of the outer atoms, against 18 from diffraction on TiO2, Al2O3, MgO and ZnO: 64% off on average (our mark is 40%), and 12 are too large in size; 16 of 18 have the right sign. This missed our marks.", "The crystals' ionisation energies in HSE06, one-shot or self-consistent, against 9 from photoemission on oxides and GaN: 7% off on average (our mark is 10%), and 3 are too large in size; the changes between them are 71% off (mark 50%), and 24 of 27 go the right way. This missed our marks.", "A search with twice the effort, from another seed, found a lower form, by over 0.02 J/m², in 0 of 40 bare films that keep their phase. The largest gain was 0.00 J/m², or 0% of their mean surface energy.", "The records give the forms so found, but a film with no such start may have missed as much.", "In PBEsol, Quantum ESPRESSO's energies for each area differ from VASP's by 1.1% on average, in 82 of our bare films.", "On average over the 348 of our bare HfO2 films that had both, one-shot HSE06 differs from self-consistent HSE06 by 0.3% in the energy for each area, +0.05 eV (+0.6%) in the ionisation energy and +0.13 eV (+2.5%) in the gap.", "Another code, our DFT code, with its own PAW files, puts the polar, antipolar and tetragonal crystals' r²SCAN+rVV10 energies over the monoclinic's within 2.1 meV per cation of VASP's, and within 3.5%."], "doubts": ["Some of these results are doubtful; see the notes after them."], "thickness_at_the_crystal's_density_nm": 1.53, "r²SCAN+rVV10_phase": "Of the 53 bonds that its middle has as cut, it has broken 0, and it has made 7 new. As vectors they lie 0.39 Å from the crystal's. The coordination there is 7.1. So it has left its phase, as it was cut. Of the compound's crystals that we calculated, each turned and strained to fit, the nearest to its middle is tetragonal (P4₂/nmc), with the atoms a root-mean-square 0.04 Å off, and the next is cubic P-43m (the rhombohedral R3m phase before any strain), at 0.14 Å.", "energies": {"about": "The film's energy over that of its crystal under the same strain, for the area of its two faces, so it's their mean.", "excess_energy_J_per_m2": {"r²SCAN+rVV10": 1.159, "r²SCAN": 0.932, "PBEsol": 0.864, "LDA": 1.068, "one-shot HSE06": 0.816, "spread_as_percent_of_the_main_value": 30}, "the_compound's_usual_phase": "monoclinic (P2₁/c)", "the_film's_energy_over_that_phase's_crystal_meV_per_cation": {"r²SCAN+rVV10": 517.0, "r²SCAN": 477.4, "PBEsol": 439.4, "LDA": 464.2, "one-shot HSE06": 451.7}, "its_own_crystal's_part_of_that_meV_per_cation": {"r²SCAN+rVV10": 207.9, "r²SCAN": 228.7, "PBEsol": 209.0, "LDA": 179.4, "one-shot HSE06": 233.9}}, "r²SCAN+rVV10_stress": {"about": "The film's stress beyond its crystal's, as the mean of its two faces. It's positive where a face would shrink, and x is along the cell's first axis.", "excess_stress_N_per_m": {"xx": 6.39, "yy": 6.76, "xy": -0.38}, "the_crystal's_own_GPa": {"xx": -6.24, "yy": -6.24, "xy": -0.01}}, "r²SCAN+rVV10_polarisation": {"the_crystal's_bound_charge_by_formal_charges": "1.15 e on each face of the cell (43 μC/cm²), positive on the top"}, "levels_eV": {"the_top's_vacuum_over_the_bottom's": {"r²SCAN+rVV10": 0.0, "r²SCAN": 0.0, "PBEsol": 0.0, "LDA": 0.0}, "about_the_edges": "Against the vacuum beside each face. The film's own edges are its last filled and first empty levels, wherever in the film they lie.", "the_film's_own_edges": {"r²SCAN+rVV10": {"top": {"ionisation_energy": 7.39, "electron_affinity": 2.58}, "bottom": {"ionisation_energy": 7.39, "electron_affinity": 2.57}, "gap": 4.81}, "one-shot HSE06": {"top": {"ionisation_energy": 8.14, "electron_affinity": 2.11}, "bottom": {"ionisation_energy": 8.14, "electron_affinity": 2.11}, "gap": 6.03}}}, "r²SCAN+rVV10_structure": {"about": "Coordinations are Hoppe's effective ones, with their weighted bond lengths. An anion's charge is Bader's, with its hydrogens'. A face's anions are those down to 1.2 Å under its outer layer of cations.", "space_group_within_0.05_A": "P2_1/m", "its_cut_leaves_two_like_faces": false, "the_crystal": {"coordination": 6.8, "bond_A": 2.125, "bader_charge_e": 2.66, "anions": ["4 O on 3 cations at 2.08 Å, -1.32 e", "4 O on 4 cations at 2.18 Å, -1.35 e"]}, "layers_of_cations_from_the_top": {"coordination": [6.6, 7.3, 7.1, 7.3, 6.6], "bond_A": [2.158, 2.149, 2.148, 2.149, 2.158], "bader_charge_e": [2.67, 2.68, 2.68, 2.68, 2.67]}, "spacings_between_them_A": [2.949, 3.014, 3.013, 2.948], "their_changes_from_the_crystal's_percent": [-3.4, -1.3, -1.3, -3.4], "each_face's_anions_and_any_foreign_ones_inside": {"top": ["4 O on 3 cations at 2.19 Å, -1.34 e", "4 O on 4 cations at 2.18 Å, -1.34 e"], "bottom": ["4 O on 3 cations at 2.19 Å, -1.34 e", "4 O on 4 cations at 2.18 Å, -1.34 e"]}, "cell_A": [[7.025, 0.0, 0.0], [3.512, 6.084, 0.0], [0.0, 0.0, 27.7]], "fractional_positions": {"O": "0.9834 0.4840 0.7472; 0.4841 0.9833 0.7471; 0.5003 0.5004 0.7422; 0.0001 0.0002 0.7421; 0.6481 0.1489 0.6909; 0.1488 0.6482 0.6909; 0.1701 0.1702 0.6845; 0.6699 0.6698 0.6844; 0.3155 0.8169 0.6400; 0.8166 0.3157 0.6400; 0.8404 0.8407 0.6331; 0.3402 0.3403 0.6328; 0.9833 0.4845 0.5856; 0.4843 0.9834 0.5856; 0.5090 0.5093 0.5771; 0.0087 0.0088 0.5769; 0.6505 0.1525 0.5320; 0.1521 0.6508 0.5320; 0.1793 0.1797 0.5233; 0.6788 0.6791 0.5228; 0.3195 0.8212 0.4770; 0.8208 0.3198 0.4770; 0.8481 0.8485 0.4681; 0.3477 0.3480 0.4679; 0.9894 0.4918 0.4230; 0.4913 0.9898 0.4230; 0.5157 0.5162 0.4147; 0.0151 0.0155 0.4142; 0.6583 0.1601 0.3671; 0.1597 0.6586 0.3671; 0.1834 0.1838 0.3602; 0.6829 0.6833 0.3599; 0.3283 0.8309 0.3156; 0.8302 0.3290 0.3156; 0.8511 0.8516 0.3094; 0.3504 0.3509 0.3089; 0.9985 0.5002 0.2579; 0.4996 0.9990 0.2579; 0.5156 0.5164 0.2531; 0.0153 0.0161 0.2528", "Hf": "0.3277 0.8278 0.7157; 0.8277 0.3279 0.7157; 0.3255 0.3257 0.7149; 0.8255 0.8257 0.7148; 0.6626 0.6628 0.6095; 0.1627 0.1628 0.6094; 0.1618 0.6619 0.6081; 0.6618 0.1620 0.6081; 0.0001 0.0005 0.5016; 0.5001 0.5005 0.5015; 0.4991 0.9994 0.4985; 0.9991 0.4995 0.4985; 0.3376 0.3379 0.3919; 0.8375 0.8379 0.3919; 0.3366 0.8371 0.3905; 0.8366 0.3371 0.3905; 0.1736 0.6743 0.2852; 0.6738 0.1741 0.2852; 0.1715 0.1720 0.2845; 0.6716 0.6721 0.2843"}}, "notes_on_the_results": {"doubts": ["This film has left the phase that it was cut from, so its values are those of what it became, and its energy for each area isn't that phase's surface energy. "]}, "run_times": ["a crystal's r²SCAN+rVV10 relaxation in VASP, with steps from PET-MAD, 7 runs (12 atoms): 264 to 528 s each on 8 vCPUs (AMD EPYC).", "a search of the faces with the learned potential PET-MAD, 2 runs (60 atoms): 550 to 584 s each on 16 vCPUs (AMD EPYC, Intel Xeon).", "a film's r²SCAN+rVV10 relaxation in VASP, with steps from PET-MAD, 7 runs (60 atoms): 1,446 to 2,215 s each on 16 vCPUs (AMD EPYC, Intel Xeon).", "relaxations with the learned potential PET-MAD (60 atoms): 62 s on 8 vCPUs (AMD EPYC).", "a film's single points in VASP, in r²SCAN+rVV10, r²SCAN, PBEsol and the LDA, with Bader's charges by critic2 (60 atoms): 862 s on 16 vCPUs (Intel Xeon).", "a film's one-shot HSE06 single point in VASP, after one in r²SCAN+rVV10 (60 atoms): 2,412 s on 16 vCPUs (AMD EPYC).", "a crystal's single points in VASP, in r²SCAN+rVV10, r²SCAN, PBEsol and the LDA, with Bader's charges by critic2, 3 runs (12 atoms): 163 to 290 s each on 8 vCPUs (AMD EPYC).", "a crystal's one-shot HSE06 single point in VASP, after one in r²SCAN+rVV10, 4 runs (12 atoms): 122 to 178 s each on 8 vCPUs (AMD EPYC).", "a crystal's r²SCAN+rVV10 relaxation in VASP, with steps from PET-MAD, 3 runs (12 to 24 atoms): 415 to 482 s each on 16 vCPUs (AMD EPYC).", "a crystal's single points in VASP, in r²SCAN+rVV10, r²SCAN, PBEsol and the LDA, with Bader's charges by critic2 (12 atoms): 176 s on 16 vCPUs (AMD EPYC)."]}